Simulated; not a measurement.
{"formula": "Tl2Cd(TeO3)2", "space_group": "C2/m", "property": "relaxed structure and formation energy", "method": {"name": "r²SCAN+rVV10", "program": "our DFT code", "known_error": "On layered crystals in our tests, it missed measured formation enthalpies by 0.08 eV per atom and volumes by 1.9% on average. Its competing phases and elements may have used any of our builds. Put on one zero, their energies agreed within 0.13 meV per atom in nine of ten, but about one magnetic run in fifty ended in another state."}, "notes": ["A learned potential took the relaxation's first steps, and DFT finished it. No distortion of lower symmetry was looked for, except any that an order of spins or orbitals brings, so the crystal may be unstable against one.", "The values with spin–orbit coupling rest on a further run, with no atom moved. All the others leave it out. In our tests on six compounds, our DFT code and VASP differed by 0.01 eV per atom on average in the coupling's effect on the formation energy.", "The hull is built from a list of measured and predicted phases of these elements, in the same method. Most of those were relaxed by a learned potential and then loosely by DFT, which in a few left the potential's cell as it was.", "Without spin–orbit coupling, which lowers free atoms of Tl, Pb, Bi and Po, the cohesive energy is too high.", "A label such as O1 counts that element's sites, in the structure's order.", "The formation energy is relative to hcp Tl, hcp Cd, trigonal Te and O₂ molecules.", "Our list of phases has no other structure of this formula, so none was compared.", "The gap of an oxide of Zn, Cd, In or tetravalent Sn in r²SCAN+rVV10 is often half the real one."], "values": {"formation_energy_eV_per_atom": -1.057, "energy_above_hull_meV_per_atom": 85, "cohesive_energy_eV_per_atom": 3.62, "band_gap_eV": 1.84, "gap_is_direct": false, "least_direct_gap_eV": 2.2, "density_g_per_cm3": 7.34, "volume_Å3_per_atom": 17.95, "magnetic_order": "none", "formation_energy_with_spin_orbit_eV_per_atom": -1.018, "band_gap_with_spin_orbit_eV": 1.76, "least_direct_gap_with_spin_orbit_eV": 2.11, "dimensions_of_bonding": 2, "is_polar": false, "nearest_neighbours_Å": {"Te–O": 1.86, "Cd–O": 2.29, "Tl–O": 2.52}, "neighbours": {"Tl": "3 O (1 at 2.52 and 2 at 2.69 Å) and 3 Te (1 at 3.44 and 2 at 3.46 Å) [4 more O at 3.17 to 3.34 Å]", "Cd": "6 O (2 at 2.29 and 4 at 2.32 Å) [CdO₆ octahedron, angles 83 to 97°]", "Te": "3 O (1 at 1.86 and 2 at 1.87 Å) and 3 Tl (1 at 3.44 and 2 at 3.46 Å)", "O1": "1 Te at 1.86 Å, 1 Cd at 2.29 Å and 1 Tl at 2.52 Å", "O2": "1 Te at 1.87 Å, 1 Cd at 2.32 Å (Te–O–Cd 130°) and 1 Tl at 2.69 Å"}, "shortest_distances_of_other_pairs_Å": {"Tl–Tl": 3.65, "Tl–Cd": 3.73}, "lowest_mixture_of_other_formulas": [{"formula": "Tl2TeO3", "space_group": "Pban", "share_of_atoms": 0.545, "formation_energy_eV_per_atom": -1.019, "structure_is_from": "the Materials Project"}, {"formula": "CdTeO3", "space_group": "P2_1/c", "share_of_atoms": 0.455, "formation_energy_eV_per_atom": -1.29, "structure_is_from": "the Materials Project"}], "energy_above_that_mixture_meV_per_atom": 85}, "structure": {"cell": {"a": 9.256, "b": 6.195, "c": 7.313, "beta": 109.64}, "sites": [["Tl", "4i", 0.205, 0, 0.6388], ["Cd", "2a", 0, 0, 0], ["Te", "4i", 0.4019, 0, 0.2374], ["O", "4i", 0.247, 0, -0.0028], ["O", "8j", 0.0324, 0.2719, 0.2291]], "relaxed_in": "r²SCAN+rVV10", "before_relaxation": {"source": "a calculated one from the Alexandria database", "space_group": "C2/m", "cell": {"a": 9.679, "b": 6.367, "c": 7.776, "beta": 110.28}, "sites": [["Tl", "4i", 0.2189, 0, 0.6791], ["Cd", "2a", 0, 0, 0], ["Te", "4i", 0.4063, 0, 0.2385], ["O", "4i", 0.2442, 0, 0.0163], ["O", "8j", 0.0281, 0.2748, 0.219]]}}, "notes_on_the_results": {"notes": ["Through its 3 O, Tl shares an edge with 1 Te, and corners with 3 Cd and 1 Te. Through its 6 O, Cd shares corners with 6 Tl and 6 Te. Through its 3 O, Te shares an edge with 1 Tl, and corners with 1 Tl and 3 Cd.", "The strongest bonds, judged by their lengths, form layers, and the shortest contact between those is Tl–O at 3.34 Å.", "No moments survive from a start with parallel spins.", "The band gap is indirect, from a point near k = (1, 0.22, 0) to the zone-boundary point k = (1, 0, −0.5). The least direct gap lies at the zone-boundary point k = (1, 0, −0.5). Here k is in the reciprocal axes of the conventional cell."]}, "run_times": {"relaxation_and_ground_state": ["The learned potential PET-MAD, first guess at the structure, which DFT may not use (11 atoms): 14 s on 4 vCPUs (AMD EPYC).", "Our DFT code, r²SCAN+rVV10 single point, 2 runs (11 atoms): 8 s (30 k-points) and 21 s (48 k-points, spin-polarised) on 4 vCPUs (Intel Xeon).", "Our DFT code, r²SCAN+rVV10 relaxation, 2 runs (11 atoms): 10 s (192 k-points, 2 steps) and 16 s (48 k-points, 10 steps) on 16 vCPUs (Intel Xeon).", "Our DFT code, r²SCAN+rVV10 single point with band energies (11 atoms, 48 k-points, bands at 122 k-points): 6 s on 16 vCPUs (Intel Xeon).", "Our DFT code, r²SCAN+rVV10 single point with band energies, 2 runs (11 atoms, 48 k-points): 13 s (bands at 30 k-points) and 18 s (bands at 42 k-points) on 4 vCPUs (Intel Xeon).", "Our DFT code, r²SCAN+rVV10+SOC single point with band energies (11 atoms, 30 k-points, bands at 13 k-points): 12 s on 16 vCPUs (Intel Xeon).", "Together these used 17 vCPU-minutes."]}}